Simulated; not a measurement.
{"formula": "Ba2BiInTe5", "space_group": "Cmc2_1", "property": "band gap", "method": {"name": "HSE06, without phonons or spin–orbit coupling, but for the values that name the coupling", "program": "dft", "known_error": "In our tests on 56 compounds of Tl, Pb or Bi, HSE06 without spin–orbit coupling missed the measured gap by 0.5 eV on average, and was usually too wide."}, "notes": ["HSE06's band edges were sought on its k-mesh, at points where the ground state's bands lie at or near their edges, and where its own levels pointed to a narrower gap. So a place that symmetry doesn't fix is usually taken from those bands, and is only rough.", "The change that spin–orbit coupling makes to the gap is from HSE06 made self-consistent with it.", "In our tests on 16 gaps under 4 eV, HSE06 with the coupling was 0.2 eV narrower than measured on average, and it can be 1 eV narrower in an ionic crystal.", "Coordinates of k are in the reciprocal axes of the conventional cell.", "The remaining notes are on the crystal's structure and ground state.", "The ground state's two gaps alone don't show whether spin–orbit coupling has inverted the bands."], "values": {"band_gap_eV": 1.38, "gap_type": "indirect", "valence_top_at": "near k = (0.23, 1, 0)", "conduction_bottom_at": "Γ", "least_direct_gap_eV": 1.48, "least_direct_gap_at": "Γ", "band_gap_with_spin_orbit_eV": 1.16, "gap_type_with_spin_orbit": "direct, or nearly so", "least_direct_gap_with_spin_orbit_eV": 1.16}, "structure": {"cell": {"a": 4.601, "b": 20.481, "c": 14.047}, "sites": [["Ba", "4a", 0, 0.1135, 0], ["Ba", "4a", 0, 0.1278, 0.3732], ["Bi", "4a", 0, 0.2149, 0.6637], ["In", "4a", 0, 0.4377, 0.2452], ["Te", "4a", 0, 0.0473, 0.6294], ["Te", "4a", 0, 0.2837, 0.0166], ["Te", "4a", 0, 0.3086, 0.323], ["Te", "4a", 0, 0.3583, 0.6846], ["Te", "4a", 0, 0.4962, 0.916]], "relaxed_in": "r²SCAN+rVV10", "starting_structure": "a calculated one from the Alexandria database"}, "ground_state": {"method": "r²SCAN+rVV10", "program": "dft", "energy_above_hull_meV_per_atom": 0, "band_gap_eV": 1.11, "band_gap_with_spin_orbit_eV": 0.9, "magnetic_order": "none"}, "run_times": {"this_property": ["HSE06 single point with band energies, 3 runs (18 atoms, bands at 5 k-points): from 41 s (10 k-points) to 79 s (24 k-points) on 32 vCPUs (AMD EPYC), summing to 3.2 min.", "HSE06+SOC single point with band energies (18 atoms, 20 k-points, bands at 1 k-point): 27 min on 16 vCPUs (Intel Xeon).", "Together these used 8.8 vCPU-hours."]}}